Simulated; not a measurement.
{"formula": "Ba4Sn2O", "space_group": "P2_1/m", "property": "surface energy and work function", "of": {"face": "(0 0 1)", "termination": "2 Ba, with Sn at 1.52 Å beneath it as cut"}, "method": {"name": "r²SCAN on a slab", "program": "dft", "known_error": "In our r²SCAN tests, work functions were 0.2 eV too low on average and up to 0.7 (37 faces of 16 crystals), and five elements' mean surface energies within 21% of measurement; compounds' are untested."}, "notes": ["The surface stress is rough: in our test on one face of a metal, it went from 0.8 to 1.9 N/m with the mesh and the thickness.", "The cut breaks 12.5 Ba–Sn (3.64 to 3.66 Å) bonds per nm², for the two new faces together.", "The slab is bare and stoichiometric. A learned potential (PET-OMat) chose its cut and starting positions, from which r²SCAN relaxed it. A reconstruction may have been missed, and no other thickness was tried.", "The values leave out spin–orbit coupling."], "caution": "The crystal's structure or ground state is in some doubt; see the notes after the results.", "structure": {"cell": {"a": 8.376, "b": 7.612, "c": 8.923, "beta": 104.19}, "sites": [["Ba", "2e", 0.076, 0.25, 0.377], ["Ba", "2e", 0.5858, 0.25, 0.4387], ["Ba", "4f", 0.2723, 0.0026, 0.0656], ["Sn", "2e", 0.3591, 0.25, 0.7425], ["Sn", "2e", 0.9981, 0.25, 0.7585], ["O", "2e", 0.3152, 0.25, 0.2511]], "relaxed_in": "r²SCAN", "starting_structure": "a calculated one from the Alexandria database", "slab": {"atoms": 28, "thickness_A": 17.3, "surface_cell": {"a": 7.61, "b": 8.38, "gamma": 90.0}}}, "values": {"surface_energy_J_per_m2": 0.62, "work_function_eV": 2.01, "tensile_surface_stress_averaged_over_directions_N_per_m": 0.7, "outer_atoms_move_out_from_slab_middle_A": {"Ba": -0.1}}, "ground_state": {"method": "r²SCAN", "program": "dft", "energy_above_hull_meV_per_atom": 90, "magnetic_order": "none"}, "notes_on_the_results": {"notes": ["Another cut of this face gives 0.64 J/m².", "The remaining notes are on the crystal's structure and ground state.", "The ground state's bands, in r²SCAN, touch or overlap only slightly, and that functional can close a real gap."]}, "run_times": {"this_property": ["The learned potential PET-OMat, first guess at the structure, which DFT may not use (14 atoms): 10 s on 4 vCPUs (AMD EPYC).", "The learned potential PET-OMat, screening and relaxations of candidate slabs, 3 runs (at most 112 atoms): from 63 s (1 face) to 6.9 min (13 faces) on 16 vCPUs (AMD EPYC), summing to 10 min.", "r²SCAN relaxation in a fixed cell (28 atoms, 20 k-points, cell with vacuum, 6 steps): 68 s on 16 vCPUs (AMD EPYC).", "r²SCAN relaxation in a fixed cell (28 atoms, 25 k-points, cell with vacuum, 7 steps): 5 s on one H100 GPU.", "r²SCAN single point, 3 runs: from 1.9 min (14 atoms, 420 k-points) to 2.7 min (28 atoms, 35 k-points, cell with vacuum) on 4 vCPUs, summing to 6.8 min.", "r²SCAN single point (28 atoms, 49 k-points, cell with vacuum): 66 s on 16 vCPUs (AMD EPYC).", "r²SCAN relaxation in a fixed cell, 2 runs (28 atoms, 25 k-points, cell with vacuum): 34 s (5 steps) and 47 s (6 steps) on 16 vCPUs (AMD EPYC).", "r²SCAN single point, 3 runs: from 36 s (28 atoms, 56 k-points, cell with vacuum) to 39 s (14 atoms, 448 k-points) on 16 vCPUs (AMD EPYC), summing to 1.9 min.", "Together these used 4.6 vCPU-hours and 5 s of an H100.", "These runs were for 4 cuts of its faces together."]}}